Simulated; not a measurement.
{"formula": "Sr3ScSn2O9", "space_group": "P-3m1", "property": "orbital make-up of the electronic states", "method": {"name": "r²SCAN, with Löwdin's projections of the states", "program": "our DFT code", "known_error": "In our tests on 61 crystals, our DFT code and VASP agreed within 0.05 eV on a centre and 1 point on a share nine times in ten, but another choice of orbitals often changes a share by 10 to 60% of itself, and typically moves a centre by 0.1 eV, or by 0.3 for an early metal's d and 0.7 for a metal's p."}, "notes": ["Our DFT code projects the states on free atoms' orbitals, made orthogonal by Löwdin's method, and our own script averages over energy, so counts and shares are approximate.", "A shell's centre is the mean energy of the middle 80% of its filled states, over all its element's atoms, and its marks are the means around their 10% and 90% points. Its count includes its share of the bonds, so a formally empty shell has one too.", "What a shell has below the lowest energy that is counted, as in the 2s bands of N, O and F, is left out, so its count can be short.", "Energies are from the Fermi level, and states are counted down to −12 eV, or −17 for Sn 5s. A shell may have gaps between its marks, so its centre is a mean and needn't be a level. Weight in a distant band can pull a mark far out, and the centre too.", "Densities of states are of both spins, and are converged to about 5%, except beside narrow peaks and in dips. Those at the Fermi level are averaged over about 0.1 eV, so beside a steep edge they take in its tail.", "The rest of the states lies in shells that aren't named, such as most elements' outer s, or in no orbital, as between the atoms. Most metals' empty p shells aren't projected on, so their neighbours' counts and shares take in part of that weight.", "The empty d shell of Sr is projected on for the shares, and not for the counts.", "The d shells of Sr and Sc are wide enough to take in part of the neighbours' states, so their weight in the filled states and at the Fermi level can be too high.", "These states are calculated without spin–orbit coupling, which would split Sn 5p.", "The remaining notes are on the crystal's structure and ground state.", "r²SCAN can give a metal moments that are too large, or that the real one lacks, and can choose the wrong order."], "caution": "The crystal's structure or ground state is in some doubt; see the notes after the results.", "structure": {"cell": {"a": 5.767, "c": 7.064}, "sites": [["Sr", "1a", 0, 0, 0], ["Sr", "2d", "1/3", "2/3", 0.3392], ["Sc", "1b", 0, 0, 0.5], ["Sn", "2d", "1/3", "2/3", 0.8332], ["O", "3e", 0.5, 0, 0], ["O", "6i", 0.1679, 0.8321, 0.6686]], "relaxed_in": "r²SCAN", "starting_structure": "a calculated one from the Alexandria database"}, "values": {"filled_shells": {"Sc 3d": {"electrons_per_atom": 1.3, "centre_eV": -2.34, "lower_mark_eV": -4.1, "upper_mark_eV": -1.1}, "Sn 5s": {"electrons_per_atom": 0.6, "centre_eV": -6.27, "lower_mark_eV": -8.0, "upper_mark_eV": -4.6}, "Sn 5p": {"electrons_per_atom": 0.9, "centre_eV": -3.58, "lower_mark_eV": -4.9, "upper_mark_eV": -2.0}, "O 2p": {"electrons_per_atom": 5.1, "centre_eV": -1.72, "lower_mark_eV": -4.1, "upper_mark_eV": -0.4}}, "states_at_the_fermi_level_per_eV_per_atom": 0.33, "mean_states_per_eV_per_atom_in_ranges_from_the_fermi_level": {"−1.5 to 0 eV": 1.05, "−0.3 to 0 eV": 0.67, "0 to 0.3 eV": 0.22, "0 to 1.5 eV": 0.045}, "shares_at_the_fermi_level_percent": {"O 2p": 97, "Sr 4d": 2, "the rest": 1}, "states_at_the_fermi_level_per_eV_per_atom_of_its_element": {"Sr 4d": 0.029, "Sc 3d": 0.007, "Sn 5s": 0.0, "Sn 5p": 0.006, "O 2p": 0.53}}, "ground_state": {"method": "r²SCAN", "program": "our DFT code", "energy_above_hull_meV_per_atom": 61, "magnetic_order": "ferromagnetic", "kind_of_order_is_decided_in_this_method": false}, "notes_on_the_results": {"notes": ["Within 1.5 eV of the Fermi level the density of states, per eV and atom and averaged over about 0.1 eV, is highest (1.29) at −1.05 eV. It stays above half of that from −2.78 to −0.12 eV, which reaches beyond those 1.5 eV. Within 1.5 eV of the Fermi level it is lowest (0.000) at the upper end of that range.", "The remaining notes are on the crystal's structure and ground state.", "The magnetic order is undecided, since the lowest states are too close to rank with confidence.", "The ground state's Fermi level lies about 0.3 eV below a gap of about 3.8 eV, with 1 hole between them for every 15 atoms. The crystal's carriers and moments are those of holes in its anions' p bands. A functional without exact exchange spreads such holes too far, and so can a hybrid on the same symmetric structure. A real crystal would probably trap them, on single anions or in bonds between two, and not be a magnetic metal."]}, "run_times": {"this_property": ["Our DFT code, r²SCAN single point with density of states, 2 runs (15 atoms, 245 k-points, 1,690-point k-mesh for the density of states, spin-polarised): 44 to 49 s each on 16 vCPUs (AMD EPYC).", "Of these, the runs added for the analysis of the shells (methods run: r²SCAN) used 12 vCPU-minutes.", "Of these, the runs added for the analysis of the Fermi level (methods run: r²SCAN) used 13 vCPU-minutes.", "A calculation may also rest on runs that weren't added for it."]}}